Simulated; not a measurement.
{"formula": "EuV2PoO8", "space_group": "I-4m2", "property": "Bader charges", "method": {"name": "r²SCAN, with Bader's analysis of the density", "program": "our DFT code", "known_error": "In our tests on over 100 crystals, our DFT code's and VASP's mean charges of an element differed by 0.01 e in the median, and by about 0.3 e at most, in perchlorates, where our DFT code's match a calculation with all the electrons."}, "notes": ["A Bader charge is not an oxidation state: in a salt it's usually smaller, and in an alloy it also counts how the atoms share the space.", "Our own script averages the atoms' charges, and gives any maximum of the density on a bond between two like atoms of a non-metal or metalloid to those atoms.", "The values leave out spin–orbit coupling.", "The remaining notes are on the crystal's structure and ground state.", "One compound that might be among its lowest competing phases, V₂Po₄O₉ (structure by analogy, space group Pnma, with 120 atoms in its primitive cell), went uncalculated, so the energy above the hull may be too low.", "Nearly all the compounds of Po from which the hull is built are copies of like elements' compounds, so a missing competing phase is likelier than usual.", "r²SCAN puts Eu's filled 4f levels too high, which narrows the gap of a compound of divalent Eu or closes it, and its volume can be 5% too small. It also binds trivalent Eu too weakly, by about 0.6 eV for each Eu atom beyond its usual error, in our test against measurement.", "Beside the open 4f shell of trivalent Ce, Eu or Yb, the gap in r²SCAN usually opens at the 4f levels, and was 4 to 8 times too narrow in our tests on five oxides.", "With spin–orbit coupling a gap in r²SCAN is usually too narrow, so it needn't be nearer the real one than the gap without.", "r²SCAN can choose the wrong magnetic order, or give one to a crystal that really has none."], "caution": "The crystal's structure or ground state is in some doubt; see the notes after the results.", "structure": {"cell": {"a": 7.253, "c": 6.347}, "sites": [["Eu", "2a", 0, 0, 0], ["V", "2b", 0, 0, 0.5], ["V", "2c", 0, 0.5, 0.25], ["Po", "2d", 0, 0.5, 0.75], ["O", "8i", 0.1882, 0, 0.3337], ["O", "8i", 0.3234, 0, 0.9312]], "relaxed_in": "r²SCAN", "starting_structure": "a guess, made by putting other elements into another crystal's structure, with its cell estimated from like compounds, by learned potentials and a fit to DFT's volumes"}, "values": {"mean_charges_e": {"Eu": 1.9, "V": 2.22, "Po": 2.57, "O": -1.11}, "mean_basin_volumes_Å3": {"Eu": 15.4, "V": 7.7, "Po": 14.7, "O": 15.2}}, "ground_state": {"method": "r²SCAN", "program": "our DFT code", "energy_above_hull_meV_per_atom": 11, "magnetic_order": "ferromagnetic"}, "notes_on_the_results": {"notes": ["The remaining notes are on the crystal's structure and ground state.", "Its Eu has a moment of about 6 μB, which marks it as trivalent, or nearly so. The real trivalent ion has no moment in its ground state, since its orbital moment, which is left out here, cancels its spin. r²SCAN also puts its one empty majority-spin 4f level at or just above the Fermi level, which closes any real gap or makes it far too narrow."]}, "run_times": {"this_property": ["Our DFT code, r²SCAN single point with Bader charges (12 atoms, 8×8×8 k-mesh, spin-polarised): 53 s on 16 vCPUs (Intel Xeon)."]}}